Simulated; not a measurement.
{"formula": "Mg2FeIrGe2", "space_group": "Ibam", "property": "electric field gradients and quadrupole couplings", "method": {"name": "r²SCAN", "program": "dft", "known_error": "These runs use the DFT code's usual PAW data, as the ground state did."}, "notes": ["The gradients are for atoms at rest. Vzz is the tensor's principal value of largest size. A coupling is the size of eQVzz/h, for the isotope's tabulated quadrupole moment Q (Stone, IAEA, INDC(NDS)-0833, 2021).", "Spin–orbit coupling is left out, which can move the gradients at and beside Ir. In our tests it moved some heavy elements' by next to nothing, and Bi's in Bi₂Se₃ by over half.", "The gradients are those of the magnetic state, whose order, uneven filling of the orbitals or slight distortion can give a site a gradient or an asymmetry that the structure's symmetry forbids. Where it makes a site's atoms differ, the largest is given. An NQR line leaves out the hyperfine field of that order, which would split it.", "The remaining notes are on the crystal's structure and ground state.", "r²SCAN puts the magnetic metals Cr, Fe and Co too low in energy beside many of their compounds, so one that has been made can seem unstable, most of all where that element is among its competing phases.", "r²SCAN can give a metal moments that are too large, or that the real one lacks, and can choose the wrong order."], "caution": "Some of these results are doubtful; see the notes after them.", "values": {"sites": {"Mg": {"Vzz_1e21_V_per_m2": -1.73, "asymmetry": 0.02, "isotope": "25Mg", "quadrupole_coupling_size_MHz": 8.35, "highest_NQR_line_MHz": 2.5}, "Fe": {"Vzz_1e21_V_per_m2": -3.85, "asymmetry": 0.38}, "Ir": {"Vzz_1e21_V_per_m2": 5.99, "asymmetry": 0.25, "Vzz_axis": "along b", "isotope": "191Ir", "quadrupole_coupling_size_MHz": 118, "highest_NQR_line_MHz": 59.7}, "Ge": {"Vzz_1e21_V_per_m2": -7.28, "asymmetry": 0.1, "isotope": "73Ge", "quadrupole_coupling_size_MHz": 34.5, "highest_NQR_line_MHz": 5.74}}}, "structure": {"cell": {"a": 5.532, "b": 12.602, "c": 5.73}, "sites": [["Mg", "8j", 0.2382, 0.3383, 0], ["Fe", "4a", 0, 0, 0.25], ["Ir", "4b", 0.5, 0, 0.25], ["Ge", "8j", 0.2371, 0.1212, 0]], "relaxed_in": "r²SCAN", "starting_structure": "a calculated one from the Alexandria database"}, "ground_state": {"method": "r²SCAN", "program": "dft", "energy_above_hull_meV_per_atom": 76, "magnetic_order": "antiferromagnetic"}, "notes_on_the_results": {"notes": ["By Löwdin's projections in the DFT code, Ir's d orbitals hold 8.28 electrons, and dxy + dx²−y² − (dxz + dyz)/2 − dz² is −0.11, with z along the axis of Vzz. These counts move charge from anions to cations, so they compare only between sites with like neighbours, and to about 0.03 electron. A positive imbalance makes Vzz more positive, but uneven p orbitals, which aren't counted, often outweigh it.", "The gradient at Ir is less sure than the known error says.", "At Mg, Fe and Ge, a coarser mesh of k-points may change the gradient by up to a quarter, or by 0.04 × 10²¹ V/m² where it is small."]}, "run_times": {"this_property": ["r²SCAN single point with electric field gradients (24 atoms, 480 k-points, spin-polarised): 5.9 min on 16 vCPUs (Intel Xeon).", "r²SCAN single point with electric field gradients on a coarser k-mesh as a check (24 atoms, 240 k-points, spin-polarised): 2.9 min on 16 vCPUs (Intel Xeon).", "r²SCAN single point (24 atoms, 240 k-points, spin-polarised): 1.7 min on 16 vCPUs (AMD EPYC).", "Together these used 2.8 vCPU-hours."]}}